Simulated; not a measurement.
{"material": "amorphous Al₇₀Mg₃₀ oxide", "nominal_atomic_percent": {"Al": 29.79, "Mg": 12.77, "O": 57.45}, "how_its_cells_were_made": "The learned potential PET-MAD-S 1.6 cooled 6 melts of about 101 atoms (starting temperature 3000 to 3600 K) at 66 to 78 K/ps, with its pressure corrected to DFT's, to 45% of their starting temperature, and then to 300 K in a few ps. VASP, in r²SCAN+rVV10 without spin, then relaxed each glass's atoms and volume at 0 K. Springs kept the hot anions from pairing. So fast a quench leaves more disorder than a real glass has, and the composition may really crystallise or unmix.", "cell": "Number 1 of 6. One cell's values scatter about the glass's.", "atoms_in_the_cell": {"Al": 30, "Mg": 13, "O": 58}, "structure": {"method": "A learned potential's quench, last relaxed in r²SCAN+rVV10 by our DFT code.", "cubic_cell_side_angstrom": 10.398, "positions_angstrom": {"Al": [[1.38, 2.63, 9.06], [4.98, 4.16, 1.4], [5.53, 5.38, 6.21], [8.47, 5.14, 5.22], [6.48, 2.99, 6.67], [8.46, 1.02, 1.06], [0.43, 5.18, 8.35], [0.94, 4.12, 4.14], [10.29, 3.34, 1.67], [4.09, 7.41, 8.07], [5.51, 1.0, 5.26], [1.99, 6.66, 2.68], [2.49, 8.66, 5.96], [6.78, 1.31, 8.65], [0.6, 10.09, 10.3], [4.67, 8.47, 3.43], [5.22, 0.27, 1.22], [0.63, 0.12, 7.37], [6.18, 6.01, 3.36], [7.37, 3.41, 10.18], [8.79, 5.54, 0.21], [9.7, 2.75, 6.66], [2.82, 5.4, 10.15], [5.92, 9.29, 9.34], [0.34, 8.96, 3.83], [2.61, 2.55, 1.73], [3.39, 8.15, 0.61], [9.87, 7.49, 6.37], [8.55, 8.7, 8.63], [10.38, 0.93, 2.98]], "Mg": [[6.63, 7.34, 0.99], [0.28, 7.49, 0.55], [2.14, 5.6, 6.04], [4.09, 3.52, 4.59], [7.28, 9.64, 3.36], [9.36, 6.37, 3.02], [3.93, 0.46, 8.09], [7.34, 3.08, 3.15], [8.08, 0.05, 6.4], [7.14, 6.32, 8.32], [2.36, 1.9, 6.16], [3.24, 0.3, 3.46], [4.33, 3.46, 8.5]], "O": [[6.73, 10.18, 5.1], [4.6, 9.04, 8.21], [10.14, 6.06, 9.66], [9.68, 9.42, 7.16], [5.01, 8.9, 0.57], [8.02, 1.73, 9.93], [8.98, 2.12, 2.5], [3.43, 7.72, 2.37], [10.38, 3.45, 8.15], [6.27, 2.61, 4.79], [3.75, 3.63, 2.57], [2.91, 7.21, 6.84], [0.75, 0.86, 9.0], [4.05, 4.16, 10.33], [3.83, 1.48, 4.91], [7.23, 4.78, 6.44], [7.35, 10.03, 8.28], [7.06, 7.96, 9.58], [1.13, 2.51, 2.93], [2.88, 2.16, 8.18], [9.28, 9.97, 3.69], [1.86, 5.73, 4.11], [10.2, 0.53, 1.21], [10.34, 4.71, 2.75], [2.09, 4.71, 8.72], [6.31, 7.78, 3.22], [3.65, 8.94, 4.73], [0.83, 8.33, 5.39], [5.58, 1.31, 7.07], [5.06, 10.12, 2.95], [7.61, 5.02, 3.65], [5.6, 5.75, 1.75], [8.09, 2.05, 6.9], [0.41, 6.05, 6.87], [9.05, 6.77, 4.93], [1.36, 2.98, 0.47], [4.78, 3.87, 6.61], [5.41, 6.43, 7.54], [8.53, 7.32, 7.53], [1.88, 6.08, 1.04], [2.3, 10.11, 6.97], [9.74, 3.88, 5.27], [9.04, 3.85, 0.55], [0.39, 1.46, 6.27], [5.44, 0.64, 9.76], [7.09, 0.08, 1.54], [0.49, 7.68, 2.64], [5.01, 5.62, 4.59], [1.37, 10.34, 3.49], [6.41, 3.13, 1.33], [1.88, 8.96, 0.26], [7.3, 5.17, 9.81], [3.62, 6.93, 9.7], [9.76, 8.93, 9.88], [8.56, 6.81, 1.36], [2.15, 3.67, 5.39], [6.34, 3.08, 8.65], [3.55, 1.1, 1.49]]}}, "density": {"method": "The volume that VASP's r²SCAN+rVV10 gave after the learned potential's quench.", "known_error": "It was 4% from the measured density (root mean square) in 45 oxide glasses and dense films.", "g_per_cm3": 3.03}, "thermal_conductivity": {"method": "Calculated by the harmonic theory of Allen and Feldman, in r²SCAN+rVV10 without spin, by our plane-wave PAW DFT code. That relaxed the cell's atoms again at its volume, to 0.003 eV/Å, and found its force constants by perturbation theory, at 500 eV and Γ. They were interpolated to 4×4×4 wavevectors, with the long-ranged forces of the Born charges. A mode's diffusivity sums its couplings to the others by the heat flux, and we gave that sum's delta function a Gaussian's standard deviation of 1.4 meV, which is four spacings of the lower half of the modes. The modes have Bose–Einstein statistics, and the structure is frozen at every temperature. Anharmonicity, the long free paths of sound waves, any electrons' heat and a film's interfaces are left out.", "known_error": "It usually reads low, and it failed its check on films. For about 55 bulk oxide glasses at room temperature, it gave a median 0.8 of the measured value, and 0.65 to 1.1 for eight in ten. About a quarter of those were measured as diffusivities, which we multiplied by our own heat capacities. For 19 oxide and nitride films the median was 0.8 too, but that range was 0.5 to 1.6, and it predicted the changes between one laboratory's films no better than assuming none. In–Zn and In–Ga–Zn oxides read 0.45 to 0.75, and no oxide of Hf or Zr could be checked. Other temperatures are nearly unchecked, and the cold values can be much lower still, as Si₃N₄'s was at 100 K.", "at_300_k_w_per_m_k": 1.49, "along_x_y_and_z_at_300_k_w_per_m_k": [1.53, 1.47, 1.48], "by_temperature_w_per_m_k": {"100 K": 0.602, "150 K": 0.942, "200 K": 1.19, "250 K": 1.37, "300 K": 1.49, "400 K": 1.65, "500 K": 1.75, "600 K": 1.8}}, "dielectric_response": {"method": "Perturbation theory in r²SCAN+rVV10 by our DFT code, on a shifted 2×2×2 mesh, with the ions' part from the harmonic modes at Γ. One soft mode can dominate that part in a cell.", "known_error": "These weren't themselves checked against measurements. In 356 oxide cells both constants were a median 2% above those of a method in VASP, whose static constant erred by about 25% against measured oxides. That one was 1.6 to 1.8 times too high for five of nine films with much La or Zr, and only 0.4 to 0.6 of the four highest measured constants, those of Nb₂O₅, SrTa₂O₆, LaLuO₃ and a bismuth borate.", "electronic_dielectric_constant": 2.77, "static_dielectric_constant": 8.65, "mean_born_charges_e": {"Al": 2.65, "Mg": 2.01, "O": -1.82}}, "run_times": ["r²SCAN+rVV10 relaxation, perturbation theory with a field and Allen–Feldman sums in our DFT code (101 atoms): 371 s on 16 vCPUs (AMD EPYC)."]}